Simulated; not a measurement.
{"formula": "Ga7BN8", "space_group": "Cm", "property": "point defect", "of": {"defect": "B on N's site", "site": ["N", "4b", 0.0777, 0.2775, 0.5267]}, "method": {"name": "r²SCAN supercell at one k-point, searched from several starting structures in PBEsol, relaxed in VASP, given its energies by single points in our DFT code, corrected for its size, and set against HSE06's band edges, with VASP's changes of energy in a larger supercell of 128 atoms", "program": "VASP 6.6.1 for the supercells' structures, with our DFT code for their energies, our DFT code for the band edges and the permittivity, and pydefect 0.10.1 for the correction", "known_error": "This sort of defect wasn't checked systematically, but donors' levels deeper than 0.1 eV were 0.4 eV from measured ones on average, and anion vacancies' 0.6 eV; formation energies were 0.5 eV off for Schottky and Frenkel pairs, nearly all in halides, and a like calculation of neutral oxygen vacancies was 0.8 eV off; those tests had no larger supercell. All those tests but the oxygen vacancies' had VASP's energies for the supercells, and not our DFT code's. The cells weren't relaxed again in our DFT code, which would usually change the energies only slightly. A capture's relaxation and emission peak are more sensitive to that."}, "notes": ["The remaining notes are on the crystal's structure and ground state.", "The gap in r²SCAN is typically 20 to 30% too narrow, by our tests."], "caution": "Some of these results are doubtful; see the notes after them.", "structure": {"cell": {"a": 10.127, "b": 6.215, "c": 7.377, "beta": 133.1}, "sites": [["Ga", "2a", 0, 0, 0], ["Ga", "2a", 0.0972, 0, 0.6761], ["Ga", "2a", 0.5184, 0, 0.0025], ["Ga", "4b", 0.2661, 0.2506, 0.5136], ["Ga", "4b", 0.3446, 0.2446, 0.1737], ["B", "2a", 0.5934, 0, 0.6744], ["N", "2a", 0.3287, 0, 0.0038], ["N", "2a", 0.4301, 0, 0.6711], ["N", "2a", 0.792, 0, 0.9683], ["N", "2a", 0.9101, 0, 0.6752], ["N", "4b", 0.0777, 0.2775, 0.5267], ["N", "4b", 0.1548, 0.2452, 0.1754]], "relaxed_in": "r²SCAN", "starting_structure": "an ordered model of a disordered alloy, made by putting other elements into a structure from the Materials Project or the Crystallography Open Database and relaxing it with the learned potential PET-OMat"}, "values": {"host_band_gap_eV": 3.4, "stable_charges": [2, -1, -2], "further_charges_may_be_stable": true, "transition_levels": [{"charges": "+2/-1", "above_valence_band_eV": 1.76, "below_conduction_band_eV": 1.64}, {"charges": "-1/-2", "above_valence_band_eV": 2.84, "below_conduction_band_eV": 0.56}], "formation_energy_with_fermi_level_at_valence_band_top_eV": {"+2": 0.97, "+1": 2.94, "0": 4.54, "-1": 6.25, "-2": 9.09}, "formation_energy_with_fermi_level_in_mid_gap_eV": 4.37, "growth_for_these_energies": {"favours_the_defect": "most", "chemical_potentials_from_elements_at_0_K_eV": {"B": -1.45, "N": -1.31}, "in_equilibrium_with": ["the phases into which the crystal would decompose, in its place", "elemental Ga", "solid BN from the Materials Project"]}, "opposite_growth": {"chemical_potentials_from_elements_at_0_K_eV": {"B": -1.73, "N": -1.03}, "in_equilibrium_with": ["the phases into which the crystal would decompose, in its place", "N₂ gas at 1000 K and 1 bar", "solid GaN from the Materials Project"], "adds_to_formation_energy_eV": 0.55}, "unpaired_electrons": {"+2": 0, "-1": 1, "-2": 0}, "capture_of_a_carrier": {"charge_before": -1, "captures": "hole", "zero_phonon_line_eV": 1.71, "relaxation_energy_eV": 0.43, "mean_phonon_energy_meV": 63, "huang_rhys_factor": null, "classical_barrier_to_nonradiative_capture_eV": null, "emission_peak_if_radiative_eV": 1.27, "emission_width_at_300_K_eV": 0.42}}, "ground_state": {"method": "r²SCAN", "program": "our DFT code", "energy_above_hull_meV_per_atom": 136, "magnetic_order": "none"}, "notes_on_the_results": {"notes": ["Charges from +2 to −2 were calculated, in a supercell of 64 atoms whose images lie 9.6 Å apart. There, at one mean-value k-point, away from Γ, VASP relaxed 145 defect structures with PBEsol, and then, with r²SCAN, the best at each charge that the defect held. A relaxation stops, often at its first step in the second functional, once it is predicted to gain under 4 meV more in the first or 8 meV in the second, and that gain is counted. One that runs out of steps may have up to 50 meV left. The size correction (after Kumagai and Oba) uses a static permittivity of 10.2 to 10.7 by axis. Each of three sites of N had its own search through the charges. The numbers here are for the site N5, on which the defect costs least in r²SCAN, to within 0.05 eV, at a charge of +2. Of the six sites that N has, only three were calculated.", "Aligned by the mean electrostatic potential, HSE06's valence-band top lies 0.57 eV below r²SCAN's, and its conduction-band bottom 0.30 eV above r²SCAN's, whose gap is 2.53 eV with the supercell's settings. Unless it is said below, a deep level stays put while those edges move, so its depth changes by that edge's shift.", "The formation energies and levels are from single points in our DFT code with r²SCAN, at the same k-point, on the structures that VASP relaxed: the perfect cell's and the defect's at charges of +2, +1, 0, −1 and −2. The elements' energies are our DFT code's too, as the chemical potentials are. The structures, the spins, the orbitals that decide which states count, the changes in the larger supercell and the relaxation that follows a capture are VASP's. So are r²SCAN's own gap and band edges above. Any other structure's energy is VASP's, plus the two codes' difference at the nearest of those charges.", "With r²SCAN, VASP also relaxed the states that are stable or nearly so in a larger supercell, of 128 atoms whose images lie 11.9 Å apart, and corrected them likewise. That changed their energies by +0.23 eV at +2, +0.13 eV at +1, +0.01 eV at 0, +0.03 eV at −1 and +0.08 eV at −2. The results include those changes, while the structures, the relaxation that follows a capture and any other state's energy are the first cell's. Counting from the valence-band top, the first cell alone gave (+2/−1) at 1.83 eV; (−1/−2) at 2.78 eV. A still larger cell might move the formation energy by up to as much again, either way.", "The level (+2/−1) takes more than one electron at once (negative U), and there the charge +1 lies 0.21 eV higher and 0 lies 0.05 eV higher.", "At a charge of −2, it has 1 B at 1.74 Å and 3 Ga at 1.98 Å, where N had 1 B at 1.70 Å and 3 Ga at 1.99 Å. At a charge of −1, with one unpaired electron and 52% of the atoms' spin on one B and one Ga, it has 1 B at 1.74 Å and 3 Ga at 2.02 to 2.07 Å, where N had 1 B at 1.70 Å and 3 Ga at 1.99 Å. At a charge of +2, it has 1 N at 1.32 Å and 1 B at 1.60 Å, where N had 1 B at 1.70 Å and 3 Ga at 1.99 Å (of which 3 Ga are now 3.16 to 4.03 Å away), and lies 2.2 Å off the site, and one N atom has moved 0.7 Å away from the defect's site.", "These energies put the crystal 136 meV per atom above its competing phases of other formulas, so it is taken as level with them, which narrows the chemical potentials' range or fixes them.", "At a charge of −1 the defect can capture a hole from the valence-band top, which frees 1.71 eV. The atoms then move, by 1.3 amu^½ Å in mass-weighted distance, and give 0.43 eV to phonons, so the emission peaks at 1.27 eV. Of that relaxation, 0.17 eV is the correction for the cell's size, mostly for the ions' polarisation beyond it. The motion and its forces are only those within the cell. By the forces that set off that motion, the phonons' mean energy is 63 meV. That makes the band 0.39 eV wide at half its height in the cold, and 0.42 eV at 300 K. The classical barrier to capture and the Huang–Rhys factor are too sensitive to the small forces that were left on the initial structure to be given. Any error in HSE06's gap passes into these energies. This capture is at the level (0/−1), 1.71 eV above the valence-band top and 1.69 eV below the conduction-band bottom. That isn't among the levels above, since the state at a charge of 0 misses being stable by 0.05 eV where it comes nearest. In that state, it has 1 B at 1.74 Å and 3 Ga at 2.05 to 2.19 Å, where N had 1 B at 1.70 Å and 3 Ga at 1.99 Å. Stiff modes rule the phonons' mean energy, so a Huang–Rhys factor made from it would be a lower bound. In our tests in GaN, this method's emission peaks were 0.15 to 0.9 eV too low.", "The levels on the other sites are only for information, and are from r²SCAN's energies in the first supercell, counted from HSE06's valence-band top. On N2 it costs 0.51 eV more in mid-gap, and has (+4/+2) at 0.96 eV; (+2/0) at 1.32 eV; (0/−1) at 2.18 eV; (−1/−2) at 2.85 eV. On N6 it costs 0.65 eV more in mid-gap, and has (+4/+2) at 1.38 eV; (+2/−1) at 1.97 eV; (−1/−2) at 2.64 eV.", "N₂ is taken as no richer than at 1000 K and 1 bar, and all else is at 0 K. No growth is in equilibrium with so unstable a crystal. Its own atoms' chemical potentials are on average 0.14 eV higher than those that are used, and one element's may be several times that, which would shift the formation energies, but not the levels.", "At a charge of +2 it has moved so far that it is really an interstitial beside a vacancy. Only the nearest neighbours are listed, so longer bonds may be left out. An element's sites are numbered in the order in which the structure lists them. HSE06 often makes so wide a gap too narrow, by a few tenths of an eV or, in the widest, by over 2 eV, so levels may lie further from one edge or both than is given, and one just inside the true gap may be missed. The edges' error also passes into the formation energies of charged states, and of those with a shallow or localised carrier."]}, "run_times": {"this_property": ["Our DFT code, r²SCAN single point, 7 runs: from 9 s (16 atoms, 63 k-points) to 52 s (64 atoms, 1 k-point, spin-polarised, charged cell) on 4 vCPUs, summing to 3.3 min.", "Our DFT code, HSE06 single point with band energies (16 atoms, 63 k-points, bands at 2 k-points): 90 s on 16 vCPUs (AMD EPYC).", "Our DFT code, r²SCAN single point with band energies (16 atoms, 108 k-points, bands at 4 k-points): 35 s on 4 vCPUs (Intel Xeon).", "Our DFT code, r²SCAN DFPT Γ-point phonons, permittivity and Born charges with their ground state (16 atoms, 100 k-points, further k-points of its own for the field's response): 64 s on 16 vCPUs (AMD EPYC).", "pydefect, finite-size charge corrections, 130 runs: 2 to 5 s each on 4 vCPUs, summing to 4.8 min.", "Its runs, timed or not, include those on the perfect crystal, and any on an element, but not those behind its hull of competing phases."]}}